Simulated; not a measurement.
{"step": "Zr(C2H4)F3* → ZrF3* + C2H4*", "face": "D0₂₃-ZrAl₃(110)", "about": "Part of a network of reactions for the thermal atomic layer deposition of ZrAl3 on itself. The slab was cut from the crystal at rev-vdW-DF2's lattice (a = 4.007, c = 17.296 Å), and is 8.6 Å thick, with its lowest 57% of atoms held and Al outermost. In rev-vdW-DF2 it had the lowest surface energy of 26 endings of 5 low-index faces that aren't polar, each in its smallest cell, at chemical potentials midway between those of the film's equilibria with its two neighbouring solids. In rev-vdW-DF2's tests of this slab with Cl, CO and an adatom, a finer k-mesh than the energies' moved an energy of adsorption by up to 0.03 eV (1.9%), a wider cell (where the site was the same) by 0.01 eV (0.7%), and more held layers by 0.05 eV (3.6%), where the percentages are of those energies' mean size. The film is taken to be this form of the crystal, though it may grow in another, or be amorphous.", "method": "Plane-wave PAW DFT in our DFT code. rev-vdW-DF2 made the structures and vibrations, from starts that learned potentials proposed, and r²SCAN+rVV10, optB88-vdW and RPBE are single points on those structures. optB88-vdW is close kin to rev-vdW-DF2, so their agreement shows little, and RPBE has no dispersion, so it binds large fragments too weakly. A star marks what is adsorbed. Each fragment is alone in its cell on a clean face, where a film that grows is crowded and rough. Energies are electronic, with no zero-point energy unless they say so. The slab is Al66Zr18, with its lowest 48 atoms held, in a cell of 1.47 nm² by 25 Å, with a dipole correction. Its k-mesh is 2×2 shifted for structures and 3×3 shifted for energies, which are extrapolated from a Gaussian smearing of 0.2 eV. Each energy had a search for lower electronic states. rev-vdW-DF2's also tested for a magnet, and the other methods have spin only where it found one. Wavenumbers are with the slab held still, so by the reduced mass the stretch of a bond to one of its atoms is too low, by up to about half where that atom is much the lighter. Reactants and products are each at their lowest found, and apart, from runs that aren't among those timed here. Atoms count as bonded within 1.22 times the sum of their covalent radii plus 0.1 Å, and hollows of different stacking aren't told apart.", "search": "The learned potential PET-MAD began 32 scans, and refined the lowest, which it also tried at 24 other places. Another learned potential climbed from 32 copies of the lowest tops. DFT tried 3 of the lowest paths, and a lower one may exist. Moves between sites and conformers are taken to be faster than the step. One calculator jumped between all these structures, which is the likely cause of any warning on its trajectory's energy.", "known_errors": ["Against 15 barriers of small molecules on Ru, Rh, Ir and NiAl, derived from measurements (three are those of functionals that match molecular beams, one of them RPBE), the mean absolute error was 0.41 eV (46% of the mean size) in rev-vdW-DF2, 0.50 (55%) in r²SCAN+rVV10, 0.35 (39%) in optB88-vdW and 0.16 (18%) in RPBE. On average rev-vdW-DF2 put the 7 from the gas 0.56 eV (77%) too low, the 5 splittings on the surface 0.29 eV (31%) too low and the 3 recombinations 0.28 eV (22%) too high. In rev-vdW-DF2, 29 differences between them of over 0.2 eV (0.87 on average) were 58% off, and 86% had the right sign. So rev-vdW-DF2 missed our pass mark (0.2 eV and 25%, with differences under 50% off and 85% right in sign). RPBE met it. Trends between faces are barely tested. No measured case had a halogen, a precursor or a large ligand, or was on Mo or a silicide.", "In all 26 whole reactions that were checked against tabulated enthalpies (of metal halides, carbonyls and RuO₄), all four methods put the way from the gaseous precursor to the film too far uphill, by a mean 1.6 to 1.9 eV a molecule (47% to 57% of the mean size). Their spread doesn't show this error, and how it's shared among the steps is unknown.", "A random 162 steps were searched again on PET-MAD alone, about three times as hard and from another seed. In rev-vdW-DF2 its top was over 0.1 eV lower (about 14% of a typical barrier) in 24, and that much higher in 11. Only 10 of the lower ones were converged saddles that lead to the products, and those were at most 0.5 eV lower.", "As a test of the program alone, VASP made r²SCAN+rVV10 single points on the same structures for 1099 steps of smaller fragments without spin. Its barriers differed from our DFT code's by a mean 0.004 eV (0.6% of their mean size), and by at most 0.03."], "outcome": "The top is a saddle that was converged on DFT's forces, with a negative curvature along its mode. DFT relaxations from its two sides gave the structures before and after it. Those could stop at 0.05 eV/Å, so either may be a shelf and no true minimum.", "top_above_the_reactants_eV": {"r²SCAN+rVV10": 1.32, "optB88-vdW": 1.18, "RPBE": 1.05}, "reaction_energy_eV": {"rev-vdW-DF2": 0.58, "r²SCAN+rVV10": 0.7, "optB88-vdW": 0.55, "RPBE": 0.29, "range": "0.41 eV, 77% of their mean size (0.15 eV without RPBE)", "signs": "agree"}, "rates": {"about": "By transition-state theory, at kT/h over the highest in free energy of the top and the two sides, with no tunnelling, diffusion or count of equivalent paths. Where two fragments meet, a constant is per site, and is to be multiplied by both coverages. The adsorbate's atoms vibrate harmonically on a rigid slab, with imaginary modes and those under 50 cm⁻¹ raised to that, which understates the entropy of what is loosely bound.", "°C": [200, 300, 400], "forward": {"rev-vdW-DF2_zero_point_change_to_the_top_eV": -0.02, "rev-vdW-DF2_prefactor_over_the_top_at_300_°C_per_s": "2.1e+13", "log10_rate_constant_per_s": {"rev-vdW-DF2": [1.2, 3.3, 4.8], "r²SCAN+rVV10": [-0.6, 1.9, 3.6], "optB88-vdW": [1.0, 3.2, 4.7], "RPBE": [2.3, 4.2, 5.6], "range": [2.9, 2.3, 2.0], "range_without_RPBE": [1.8, 1.4, 1.2]}}, "backward": {"rev-vdW-DF2_zero_point_change_to_the_top_eV": -0.03, "rev-vdW-DF2_prefactor_over_the_top_at_300_°C_per_s": "2.9e+12", "log10_rate_constant_per_s": {"rev-vdW-DF2": [6.7, 7.7, 8.4], "r²SCAN+rVV10": [6.1, 7.3, 8.0], "optB88-vdW": [6.2, 7.3, 8.1], "RPBE": [4.7, 6.0, 7.0], "range": [2.0, 1.7, 1.4], "range_without_RPBE": [0.6, 0.4, 0.4]}}}, "in_rev-vdW-DF2": {"apart": {"Zr(C2H4)F3*": "Zr to 4 Al and 1 Zr; C to 1 Al (×2); F to 1 Al (×3)", "ZrF3*": "Zr to 5 Al; F to 1 Al (×2)", "C2H4*": "C to 1 Al (×2)"}, "along_the_path": {"before": {"eV_against_the_top_on_the_structures_mesh": -0.88, "parting_Zr1–C2_Å": 2.48, "bonded": "Zr to 4 Al and 1 Zr; C to 1 Al (×2); F to 1 Al (×3)"}, "top": {"eV_against_the_top_on_the_structures_mesh": 0.0, "parting_Zr1–C2_Å": 3.86, "bonded": "Zr to 4 Al and 1 Zr; C to 1 Al (×2); F to 1 Al (×2)"}, "after": {"eV_against_the_top_on_the_structures_mesh": -0.01, "parting_Zr1–C2_Å": 3.98, "bonded": "Zr to 4 Al and 1 Zr; C to 1 Al (×2); H to 1 Zr; F to 1 Al (×2)"}}, "at_the_top": {"bonds_to_the_slab_Å": {"Zr1–Zr(s)": [3.03], "Zr1–Al(s)": [3.03, 3.05, 3.15, 3.26], "C2–Al(s)": [2.03], "C5–Al(s)": [1.99], "F9–Al(s)": [1.99], "F10–Al(s)": [1.97]}, "own_bonds_Å": {"C2–C5": 1.53, "Zr1–F8": 1.91, "Zr1–F9": 2.06, "Zr1–F10": 2.06}, "bader_charge_e": -2.02, "bader_charges_e": {"Zr1": 1.76, "C2": -0.68, "C5": -0.64, "F8": -0.69, "F9": -0.85, "F10": -0.85}, "work_function_eV": {"clean": 4.21, "with_it": 4.23}, "d_band_centre_of_the_bonded_atoms_when_clean_eV": 1.24, "largest_move_of_a_slab_atom_Å": 0.39, "wavenumbers_cm-1": "13 66 83 102 108 131 138 153 178 220 225 243 421 439 458 474 532 615 628 921 962 978 1111 1168 1363 1390 2642 2838 2900 2980", "structure_Å": "Zr1 0.00 0.00 1.56; C2 -3.85 0.24 1.30; H3 -4.78 0.80 1.00; H4 -3.46 0.89 2.12; C5 -4.24 -1.18 1.70; H6 -3.40 -1.72 2.18; H7 -5.09 -1.20 2.41; F8 -1.01 -1.25 2.61; F9 -0.43 2.01 1.73; F10 1.99 -0.38 1.90; Zr(s) -0.02 -0.30 -1.45; Al(s) 2.50 -0.80 0.05; Al(s) 0.45 -2.80 -0.05; Al(s) -2.55 0.32 -0.26; Al(s) -0.60 2.41 -0.21; Al(s) -4.68 -2.03 -0.04"}}, "doubts": ["Some of these results are doubtful; see the notes after them."], "notes_on_the_results": {"doubts": ["On a rigid slab the saddle has no imaginary mode, so its lowest one is left out of the rates."]}, "run_times": ["a search for a fragment's poses with the learned potential PET-MAD (94 atoms): 1,141 s on 16 vCPUs (AMD EPYC).", "a search for a step's saddles with the learned potential PET-MAD (94 atoms): 1,368 s on 16 vCPUs (AMD EPYC).", "rev-vdW-DF2 search for a saddle and its ends in our DFT code, with the learned potential PET-MAD choosing the steps, 2 runs (94 atoms): 407 to 4,118 s each on 16 vCPUs (AMD EPYC, Intel Xeon).", "rev-vdW-DF2 relaxation of a slab in our DFT code (84 atoms): 34 s on 16 vCPUs (Intel Xeon).", "rev-vdW-DF2 single point on a slab in our DFT code, with a search for lower electronic states, 3 runs (84 to 94 atoms): 63 to 643 s each on 16 vCPUs (AMD EPYC, Intel Xeon).", "r²SCAN+rVV10 single point on a slab in our DFT code, with a search for lower electronic states, 2 runs (84 to 94 atoms): 99 to 135 s each on 16 vCPUs (AMD EPYC).", "optB88-vdW single point on a slab in our DFT code, with a search for lower electronic states, 2 runs (84 to 94 atoms): 36 to 56 s each on 16 vCPUs (AMD EPYC).", "RPBE single point on a slab in our DFT code, with a search for lower electronic states, 2 runs (84 to 94 atoms): 31 to 73 s each on 16 vCPUs (AMD EPYC, Intel Xeon).", "searches for saddles and their ends with a learned potential, and not DFT (94 atoms): 25 s on one shared H100.", "rev-vdW-DF2 force constants of an adsorbate by finite differences in our DFT code, 2 runs (94 atoms): 328 to 873 s each on 16 vCPUs (AMD EPYC, Intel Xeon)."]}